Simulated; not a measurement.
{"formula": "AgInTeSe", "space_group": "Cc", "property": "relaxed structure and formation energy", "method": {"name": "r²SCAN+rVV10", "program": "dft", "known_error": "On compounds with a large volume per atom in our tests, it missed measured formation enthalpies by 0.06 eV per atom and volumes by 1.7% on average. Its competing phases and elements may have used one too. Put on one zero, their energies agreed within 0.13 meV per atom in nine of ten, but about one magnetic run in fifty ended in another state."}, "notes": ["A learned potential took the relaxation's first steps, and DFT finished it. No distortion of lower symmetry was looked for, except any that an order of spins or orbitals brings, so the crystal may be unstable against one.", "The values with spin–orbit coupling rest on a further run, with no atom moved. All the others leave it out.", "The hull is built from a list of measured and predicted phases of these elements, in the same method. Most of those were relaxed by a learned potential and then loosely by DFT, which in a few left the potential's cell as it was.", "In our tests the cohesive energies of 22 transition metals missed by 0.4 eV per atom on average, and a compound carries its elements' errors in proportion.", "The formation energy is relative to fcc Ag, fcc In, trigonal Te and trigonal Se.", "r²SCAN+rVV10 puts Cu's and Ag's filled d levels too high, so such a compound's gap is typically 0.6 to 1.1 eV too narrow, and can close.", "With spin–orbit coupling a gap in r²SCAN+rVV10 is usually too narrow, so it needn't be nearer the real one than the gap without."], "caution": "Some of these results are doubtful; see the notes after them.", "values": {"formation_energy_eV_per_atom": -0.405, "energy_above_hull_meV_per_atom": 7, "cohesive_energy_eV_per_atom": 3.16, "band_gap_eV": 0.44, "gap_is_direct": true, "least_direct_gap_eV": 0.44, "density_g_per_cm3": 5.86, "volume_Å3_per_atom": 30.39, "magnetic_order": "none", "formation_energy_with_spin_orbit_eV_per_atom": -0.401, "band_gap_with_spin_orbit_eV": 0.34, "least_direct_gap_with_spin_orbit_eV": 0.34, "dimensions_of_bonding": 3, "is_polar": true, "nearest_neighbours_Å": {"In–Se": 2.61, "Ag–Se": 2.63, "Ag–Te": 2.77}, "neighbours": {"Ag": "2 Se at 2.63 and 2.65 Å and 2 Te at 2.77 and 2.78 Å [AgSe₂Te₂ tetrahedron, angles 103 to 116°]", "In": "2 Se at 2.61 and 2.62 Å and 2 Te at 2.79 Å [InSe₂Te₂ tetrahedron]", "Te": "2 Ag at 2.77 and 2.78 Å and 2 In at 2.79 Å", "Se": "2 In at 2.61 and 2.62 Å and 2 Ag at 2.63 and 2.65 Å"}, "lowest_mixture_of_other_formulas": [{"formula": "AgIn3Se5", "space_group": "P1", "share_of_atoms": 0.45, "formation_energy_eV_per_atom": -0.6, "structure_is_by_analogy": true}, {"formula": "AgInTe2", "space_group": "I-42d", "share_of_atoms": 0.4, "formation_energy_eV_per_atom": -0.325, "structure_is_from": "the Materials Project"}, {"formula": "Ag2Te", "space_group": "P2_1/c", "share_of_atoms": 0.15, "formation_energy_eV_per_atom": -0.081, "structure_is_from": "the Materials Project"}], "energy_above_that_mixture_meV_per_atom": 7}, "structure": {"cell": {"a": 8.888, "b": 8.899, "c": 7.527, "beta": 125.23}, "sites": [["Ag", "4a", 0, 0.1396, 0], ["In", "4a", 0.0198, 0.383, 0.4984], ["Te", "4a", 0.135, 0.1214, 0.7482], ["Se", "4a", 0.1362, 0.3796, 0.2495]], "relaxed_in": "r²SCAN+rVV10", "before_relaxation": {"source": "a calculated one from the Open Quantum Materials Database", "space_group": "Cc", "cell": {"a": 9.019, "b": 9.02, "c": 7.644, "beta": 125.8}, "sites": [["Ag", "4a", 0, 0.1339, 0], ["In", "4a", 0.0196, 0.3858, 0.4996], ["Te", "4a", 0.1325, 0.1238, 0.7498], ["Se", "4a", 0.134, 0.3753, 0.2497]]}}, "notes_on_the_results": {"notes": ["With a gap as narrow as this crystal's, r²SCAN+rVV10 can put the wrong valley lowest, as it does in Ge.", "Through its 2 Te and 2 Se, Ag shares corners with 4 Ag (Ag–Se/Te–Ag 109°) and 8 In. Through its 2 Te and 2 Se, In shares corners with 8 Ag and 4 In (In–Se/Te–In 107 to 111°).", "Another structure of this formula, one from the Materials Project in space group I2_12_12_1, lies 5 meV per atom above the crystal, which counts as a tie, and has nearly the same volume.", "No moments survive from a start with parallel spins.", "The band gap is direct, at Γ.", "Spin–orbit coupling changes the gap by at most a third, and on average narrows the direct gaps by under a third of the least one, so the bands are taken not to be inverted by it."]}, "run_times": {"relaxation_and_ground_state": ["The learned potential PET-MAD, first guess at the structure, which DFT may not use (8 atoms): 17 s on 4 vCPUs (AMD EPYC).", "r²SCAN+rVV10 single point, 3 runs (8 atoms): from 12 s (60 k-points) to 38 s (180 k-points) on 4 vCPUs (Intel Xeon), summing to 72 s.", "r²SCAN+rVV10 single point (8 atoms, 6×6×6 k-mesh): 11 s on 16 vCPUs (AMD EPYC).", "r²SCAN+rVV10 relaxation (8 atoms, 75 k-points, 5 steps): 11 s on 16 vCPUs (AMD EPYC).", "r²SCAN+rVV10 single point with band energies (8 atoms, 100 k-points, bands at 146 k-points): 16 s on 16 vCPUs (AMD EPYC).", "r²SCAN+rVV10 single point with band energies (8 atoms, 100 k-points, bands at 5 k-points): 11 s on 4 vCPUs (AMD EPYC).", "r²SCAN+rVV10+SOC single point with band energies, 2 runs (8 atoms, 60 k-points): 24 s (bands at 9 k-points) and 28 s (with a search for the band edges over many further k-points) on 16 vCPUs (Intel Xeon).", "Together these used 31 vCPU-minutes."]}}